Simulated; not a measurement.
{"formula": "Mg2Ag3", "space_group": "C2/m", "property": "plasma frequency and Fermi velocity", "method": {"name": "r²SCAN", "program": "The DFT code and BoltzTraP2 26.3.1", "known_error": "In our tests on 28 metals, its plasma frequencies missed the measured ones by 13% in the median and were mostly too high, most of all in the magnets Fe and FeSn, at 1.7 and 2.6 times the measured."}, "notes": ["BoltzTraP2 interpolated the bands from 1707 irreducible k-points. The sums over the Fermi surface are at 300 K, without spin–orbit coupling. The plasma frequency is Drude's, unscreened. All electrons are taken to have one mean free path λ, which isn't calculated. Correlations that make electrons heavier are left out."], "caution": "The crystal's structure or ground state is in some doubt; see the notes after the results.", "structure": {"cell": {"a": 9.191, "b": 4.074, "c": 6.518, "beta": 133.15}, "sites": [["Mg", "4i", 0.4136, 0, 0.2053], ["Ag", "2a", 0, 0, 0], ["Ag", "4i", 0.199, 0, 0.6056]], "relaxed_in": "r²SCAN", "starting_structure": "a calculated one from the Alexandria database"}, "values": {"plasma_frequency_eV": 7.79, "rms_fermi_velocity_1e5_m_per_s": 12.5, "resistivity_times_mean_free_path_1e-16_ohm_m2": 10.5, "lowest_plasma_frequency_eV": 7.54, "highest_plasma_frequency_eV": 8.23, "resistivity_times_mean_free_path_along_best_axis_1e-16_ohm_m2": 9.73, "resistivity_times_mean_free_path_along_worst_axis_1e-16_ohm_m2": 11.0}, "ground_state": {"method": "r²SCAN", "program": "dft", "energy_above_hull_meV_per_atom": 22, "magnetic_order": "none"}, "notes_on_the_results": {"notes": ["The plasma frequency is 8.23 eV at 17° from a, 7.60 along b and 7.54 at 17° from the normal to the ab plane, with a root mean square of 7.79. On their own k-mesh, these sums have 0.26 states per eV and atom at the Fermi level.", "The resistivity times λ is 9.73 × 10⁻¹⁶ Ω m² at 20° from a, 10.8 at 20° from the normal to the ab plane and 11.0 along b, with a harmonic mean of 10.5.", "The remaining notes are on the crystal's structure and ground state.", "Another structure of this formula, one from Alexandria in space group I4/mmm, lies 10 meV per atom below the crystal."]}, "run_times": {"this_property": ["r²SCAN single point with band energies, 3 runs (5 atoms, 500 k-points): from 12 s (bands at 238 k-points) to 26 s (bands at 320 k-points) on 4 vCPUs, summing to 64 s.", "r²SCAN single point with band energies, 2 runs (5 atoms, 500 k-points): 6 s (bands at 632 k-points) and 9 s (bands at 1,707 k-points) on 16 vCPUs (Intel Xeon).", "BoltzTraP2, band interpolation and Boltzmann transport, 3 runs (5 atoms, 4 bands): from 15 s (238 irreducible k-points) to 17 s (1,707 irreducible k-points) on 4 vCPUs (Intel Xeon), summing to 49 s.", "Together these used 12 vCPU-minutes."]}}